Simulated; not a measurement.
{"formula": "C13H12N4O4", "space_group": "P2_1", "property": "effective masses", "method": {"name": "r²SCAN+rVV10 without spin–orbit coupling or phonons, as the bare bands' conductivity masses, averaged over each edge's carriers at 300 K", "program": "The DFT code and BoltzTraP2 26.3.1"}, "notes": ["A carrier's mass is the harmonic mean over directions.", "The distance to the next band is the least at one k-point, among the states within 0.1 eV of the edge.", "Values are capped at 50 mₑ. A heavier mass is only rough, and the interpolation's noise can make it far too light.", "Coordinates of k are in the reciprocal axes of the conventional cell.", "The remaining notes are on the crystal's structure and ground state.", "In a crystal of molecules, the gap in r²SCAN+rVV10 was typically 35 to 45% narrower than by G₀W₀ in our tests."], "values": {"electron_mass_mₑ": 10, "electron_masses_by_direction_mₑ": {"along a": 3.7, "along b": "over 50", "normal to the ab plane": "over 50"}, "electron_density_of_states_mass_mₑ": 12, "effective_density_of_conduction_states_at_300_K_per_cm3": 1.1e+21, "conduction_bottom_at": "zone-boundary point k = (0.5, 0, 0)", "distance_to_the_next_conduction_band_eV": 0.0, "hole_mass_mₑ": 4.8, "hole_masses_by_direction_mₑ": {"at 8° from a": 3.3, "along b": 3.4, "at 8° from the normal to the ab plane": 32}, "hole_density_of_states_mass_mₑ": 4.5, "effective_density_of_valence_states_at_300_K_per_cm3": 2.4e+20, "valence_top_at": "zone-boundary point k = (0.5, 0, 0)", "distance_to_the_next_valence_band_eV": 0.09}, "structure": {"cell": {"a": 8.197, "b": 8.477, "c": 8.799, "beta": 94.52}, "sites": [["C", "2a", 0.0067, 0, 0.3987], ["C", "2a", 0.0201, 0.6168, 0.7112], ["C", "2a", 0.1123, 0.4665, 0.5015], ["C", "2a", 0.1476, 0.257, 0.863], ["C", "2a", 0.1662, 0.7017, 0.7194], ["C", "2a", 0.1743, 0.1259, 0.7715], ["C", "2a", 0.2575, 0.5524, 0.5072], ["C", "2a", 0.2699, 0.3679, 0.8905], ["C", "2a", 0.2823, 0.671, 0.6167], ["C", "2a", 0.3458, 0.3934, 0.2809], ["C", "2a", 0.389, 0.5213, 0.399], ["C", "2a", 0.415, 0.3445, 0.8249], ["C", "2a", 0.4377, 0.2048, 0.7364], ["H", "2a", 0.0723, 0.1401, 0.21], ["H", "2a", 0.0767, 0.0413, 0.7472], ["H", "2a", 0.09, 0.3726, 0.4191], ["H", "2a", 0.1205, 0.9342, 0.4076], ["H", "2a", 0.1898, 0.791, 0.8064], ["H", "2a", 0.2325, 0.4226, 0.2132], ["H", "2a", 0.2513, 0.4729, 0.9566], ["H", "2a", 0.3288, 0.7463, 0.2994], ["H", "2a", 0.3297, 0.2795, 0.3359], ["H", "2a", 0.3945, 0.739, 0.6227], ["H", "2a", 0.4438, 0.382, 0.2046], ["H", "2a", 0.5024, 0.4884, 0.4656], ["O", "2a", 0.025, 0.8938, 0.9933], ["O", "2a", 0.1223, 0.6925, 0.1233], ["O", "2a", 0.3459, 0.9643, 0.2336], ["O", "2a", 0.4819, 0.0697, 0.0583], ["N", "2a", 0.0093, 0.7823, 0.0805], ["N", "2a", 0.3138, 0.0995, 0.7126], ["N", "2a", 0.4231, 0.6711, 0.3241], ["N", "2a", 0.4632, 0.9664, 0.1531]], "relaxed_in": "r²SCAN+rVV10", "starting_structure": "a measured one from the Crystallography Open Database"}, "ground_state": {"method": "r²SCAN+rVV10", "program": "dft", "energy_above_hull_meV_per_atom": 408, "magnetic_order": "none"}, "notes_on_the_results": {"notes": ["Electrons, whose edge lies at the zone-boundary point k = (0.5, 0, 0): 3.68 mₑ along a, 71 along b and 170 normal to the ab plane, with a harmonic mean of 10.3. Their density-of-states mass, with all bands and valleys, is 12.4 mₑ. At the edge's own wavevector, the next band lies 0.03 eV higher. Among the states within 0.1 eV of the edge, that vertical distance falls to zero."], "on_the_method": {"known_error": "We have no test on crystals of molecules or on bands as narrow as its electrons' and holes', whose masses depend strongly on the functional, and whose real carriers often hop as small polarons."}}, "run_times": {"this_property": ["r²SCAN+rVV10 single point with band energies, 5 runs (66 atoms, 3×3×3 k-mesh): from 41 s (bands at 32 k-points) to 3.6 min (bands at 320 k-points) on 16 vCPUs (Intel Xeon), summing to 11 min.", "BoltzTraP2, band interpolation and Boltzmann transport (66 atoms, 6 bands, 272 irreducible k-points): 3 s on 4 vCPUs (AMD EPYC).", "Together these used 2.9 vCPU-hours."]}}